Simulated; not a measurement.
{"what": "The passage of one Cr atom through graphene with a four-atom hole (one C and its three neighbours) whose 6 rim atoms each carry one H.", "series": ["Metals through graphene with a four-atom hole (one C and its three neighbours) whose 6 rim atoms each carry one H (the metal changes)", "Cr through openings in graphene (the opening changes)"], "method": "Plane-wave PAW DFT in our DFT code, with a smooth cutoff about 510 eV, Gaussian smearing of 0.05 eV, a dipole correction and a search for lower electronic states at each minimum and top. Structures, and every value that names no other method, are from r²SCAN+rVV10 on a shifted 2×2 k-mesh, at its own lattice constant. The values of HSE06+rVV10, rev-vdW-DF2, RPBE are single points at those structures, and not their own minima or saddles. HSE06's rVV10 has our DFT code's own fitted damping. RPBE has no dispersion. VASP 6.6.1 repeated r²SCAN+rVV10's single points with its own PAW datasets, at 600 eV. Each value under energies includes the change that r²SCAN+rVV10 gave on a shifted 4×4 k-mesh. The periodic cell is neutral, with one guest, and the sheet free-standing, with no substrate, metal film or field. Energies are static, with no zero-point or thermal terms, and with collinear spin and no spin–orbit coupling.", "search": "The learned potential PET-MAD-S 1.6 proposed the structures: it dropped the atom on up to ten spots of each face (or of one, where they're alike) and put it at 16 random places in the sheet, all within 3.0 Å of the defect's middle, and relaxed 4 ways through, of which 1 had its minima relaxed in DFT. The minima and tops given here were then relaxed in r²SCAN+rVV10, with every atom free and the cell fixed, the tops by a climbing elastic band. The atom was also dropped into the widest channel in r²SCAN+rVV10 itself. The path is the lowest over all those hops, which may be joined through copies by symmetry. Hops that looked far lower than the highest weren't climbed. No path was tried on which the atom stays behind in place of one of the sheet's, so a lower route may exist.", "lab_check": "The barriers are unchecked, as we found no measured one for a metal's passage through a known opening. Against related measurements, mostly on supported sheets or bulk crystals, r²SCAN+rVV10 missed two of our marks. Taking a top under the free atom's energy plus 0.3 eV as passable, it gave 4 of 5 reported outcomes (3 of them inferred with DFT's help), but not the only one that was blocked, Au at bilayer silica. For K on graphene it gave a binding 46% (0.46 eV) stronger, and a height just over 7% lower, than those on graphite, against marks of 25% and 7%. It met our marks on 6 bond lengths in graphene's holes (1.2% off on average; 4 are EXAFS fits of N-doped carbon powders) and on adatoms' sites and magnetism (5 of 6 right, but not Co's site).", "known_errors": "The search can miss a lower path or minimum. A second one, with other random starts and twice the effort, moved 5 of 58 random cases' barriers by over 0.1 eV: one down by 0.4 eV (53%), and four up by 8 to 14%. Another learned potential led DFT to a barrier over 0.1 eV lower in 2 of 27 (by 4 to 5%), and to such a deeper minimum in 1 of 28 (by 7% of its binding). Cells about twice as large moved 10 barriers by 0.05 eV on average (1.5% of their mean, but 45% of the smallest), and their binding energies by up to 7%, though the cases that depend most on the k-mesh weren't among them. In 4 cases VASP, on the same structures, differed by up to 0.02 eV in the barrier (at most 8%) and up to 0.13 eV in the binding energy (29% of that one).", "definitions": "A minimum counts if the guest has pulled none of the sheet's atoms from its place and lies within 3.8 Å of the defect's axis, or else only where no other was found. A landing is the lowest such one that an atom dropped from that side relaxed into, which can lie within the sheet, or at which the proposed paths stopped at over 0.5 Å from the middle on that side, if the way from there has the same top. A barrier is the path's top over that landing, so it leaves out the energy to get away again afterwards. The binding energy is the free atom's and the empty sheet's, less that of the deepest minimum that counts, which needn't lie on the path. A height is over the sheet's middle plane, as that lies about the atom. The solid metal is antiferromagnetic bcc Cr.", "doubts": ["Some of these results are doubtful; see the notes after them."], "empty_sheet": {"cell": "C68H6", "unstrained_lattice_constant_A": 2.455, "faces_are_alike": true, "widest_straight_channel_radius_to_the_nuclei_A": 1.66, "buckling_A": 1.85, "cell_moment_muB": {"r²SCAN+rVV10": 2.0, "HSE06+rVV10": 2.0, "rev-vdW-DF2": 2.0, "RPBE": 2.0, "r²SCAN+rVV10 in VASP": 2.0}, "work_function_of_the_upper_face_eV": 4.23, "about": "This is the lowest form that was found from starts near the plain cut. One whose atoms have hopped to other sites could be lower.", "largest_move_as_the_opening_relaxed_A": 1.59}, "free_atom_moment_muB": {"r²SCAN+rVV10": 6.0, "HSE06+rVV10": 6.0, "rev-vdW-DF2": 6.0, "RPBE": 6.0, "r²SCAN+rVV10 in VASP": 6.0}, "outcome": "In r²SCAN+rVV10 the opening holds the atom 0.9 eV more tightly than the perfect sheet does, so getting away costs more than passing.", "energies": {"barrier_from_above_eV": {"r²SCAN+rVV10": 0.32, "HSE06+rVV10": 0.35, "rev-vdW-DF2": 0.33, "RPBE": 0.33, "r²SCAN+rVV10 in VASP": 0.32}, "binding_energy_eV": {"r²SCAN+rVV10": 1.35, "HSE06+rVV10": 1.25, "rev-vdW-DF2": 1.57, "RPBE": 0.99, "r²SCAN+rVV10 in VASP": 1.36}, "top_over_the_free_atom_eV": {"r²SCAN+rVV10": -1.03, "HSE06+rVV10": -0.9, "rev-vdW-DF2": -1.24, "RPBE": -0.66, "r²SCAN+rVV10 in VASP": -1.04}, "deepest_minimum_over_the_solid_metal_eV": {"r²SCAN+rVV10": 2.39}, "top_over_the_solid_metal_eV": {"r²SCAN+rVV10": 2.71}, "deepest_minimum_over_an_adatom_on_the_perfect_sheet_eV": {"r²SCAN+rVV10": -0.94, "HSE06+rVV10": -1.0, "rev-vdW-DF2": -1.16, "RPBE": -1.04}, "top_over_an_adatom_on_the_perfect_sheet_eV": {"r²SCAN+rVV10": -0.62, "HSE06+rVV10": -0.65, "rev-vdW-DF2": -0.83, "RPBE": -0.71}}, "agreement": {"barrier_from_above": "The 4 functionals span 0.03 eV (9% of r²SCAN+rVV10's value), and agree on the sign.", "binding_energy": "The 4 functionals span 0.58 eV (43% of r²SCAN+rVV10's value), and agree on the sign.", "top_over_the_free_atom": "The 4 functionals span 0.58 eV (56% of r²SCAN+rVV10's value), and agree on the sign."}, "rates": {"about": "log₁₀ of the passages a second of an atom at the upper landing, by Arrhenius's law with an assumed, and not calculated, attempt frequency of 10¹³ per second. It leaves out getting away on the far side, and the atom's leaving by easier ways.", "at_100_C": {"r²SCAN+rVV10": 8.7, "HSE06+rVV10": 8.3, "rev-vdW-DF2": 8.5, "RPBE": 8.5, "spread_in_decades": 0.4}, "at_400_C": {"r²SCAN+rVV10": 10.6, "HSE06+rVV10": 10.4, "rev-vdW-DF2": 10.5, "RPBE": 10.5, "spread_in_decades": 0.2}}, "landing_from_above": {"height_A": 0.69, "nearest_neighbours_A": {"C": [2.05, 2.12]}, "guest_hirshfeld_moment_muB": 4.06, "guest_bader_charge_e": 0.97, "largest_move_of_a_sheet_atom_A": 2.19, "cell_moment_muB": {"r²SCAN+rVV10": 4.0, "HSE06+rVV10": 4.0, "rev-vdW-DF2": 4.0, "RPBE": 4.0, "r²SCAN+rVV10 in VASP": 4.0}, "work_function_of_the_upper_face_eV": 4.06}, "top_of_the_path": {"height_A": -0.42, "nearest_neighbours_A": {"H": [2.03], "C": [2.08, 2.31]}, "guest_hirshfeld_moment_muB": 4.02, "guest_bader_charge_e": 1.03, "largest_move_of_a_sheet_atom_A": 1.29, "cell_moment_muB": {"r²SCAN+rVV10": 4.0, "HSE06+rVV10": 4.0, "rev-vdW-DF2": 4.0, "RPBE": 4.0, "r²SCAN+rVV10 in VASP": 4.0}, "work_function_of_the_upper_face_eV": 3.95, "energy_of_bending_the_sheet_alone_eV": 1.11}, "path": {"about": "From above to below, in r²SCAN+rVV10, without the finer mesh. Energies count from the landing from above, and the images' include the smearing's entropy.", "steps": [{"minimum_eV": 0.0, "height_A": 0.69, "nearest_neighbours_A": {"C": [2.05, 2.12]}}, {"hop": "climbed", "top_eV": 0.37, "images_height_A": [0.69, 0.45, 0.15, -0.42, -0.69], "images_eV": [0.0, 0.35, 0.32, 0.37, 0.07], "images_cell_moment_muB": [4.0, 4.0, 4.0, 4.0, 4.0]}, {"minimum_eV": 0.0, "height_A": -0.69, "nearest_neighbours_A": {"C": [2.05, 2.12]}}], "crosses_this_far_from_the_axis_A": 0.7}, "structures": {"about": "Cartesian positions in Å, from r²SCAN+rVV10, of the guest and of 24 of the sheet's atoms about its way.", "cell": [[14.728, 0.0, 0.0], [-7.364, 12.755, 0.0], [0.0, 0.0, 14.0]], "empty": ["C -1.37 2.21 0.92", "C -1.26 3.55 0.54", "C 1.23 -2.29 -0.92", "C 2.45 -2.87 -0.54", "C 2.52 0.05 -0.02", "C 3.68 -0.70 -0.20", "C 1.30 2.16 0.02", "C 2.51 1.45 0.00", "C -0.01 4.25 0.35", "C 1.24 3.54 0.20", "C -3.67 -0.69 0.25", "C -3.65 -2.11 0.00", "C -2.43 -2.83 -0.25", "C -2.55 0.05 0.67", "C -3.72 2.15 0.33", "C -2.54 1.46 0.68", "C -1.23 -2.23 -0.67", "C -0.01 -2.93 -0.68", "H -1.23 -1.19 -0.97", "H -1.65 -0.47 0.97", "H -0.54 1.70 1.38", "H 0.41 1.59 -0.18", "H 1.58 -0.44 0.17", "H 1.20 -1.31 -1.38"], "landing_from_above": ["Cr 0.94 -0.32 0.17", "C -1.33 2.18 0.74", "C -1.25 3.53 0.39", "C 1.18 -2.21 -0.76", "C 2.46 -2.86 -0.52", "C 2.59 0.11 -0.97", "C 3.75 -0.70 -0.61", "C 1.32 2.19 -0.50", "C 2.53 1.50 -0.57", "C 0.00 4.23 0.18", "C 1.23 3.54 -0.05", "C -3.69 -0.69 0.45", "C -3.68 -2.12 0.25", "C -2.46 -2.85 0.02", "C -2.56 0.06 0.78", "C -3.73 2.15 0.41", "C -2.52 1.45 0.69", "C -1.26 -2.24 -0.40", "C -0.05 -2.91 -0.41", "H -1.30 -1.22 -0.77", "H -1.65 -0.46 1.09", "H -0.42 1.66 1.04", "H 0.42 1.74 -0.94", "H 2.12 -0.11 -1.93", "H 1.08 -1.72 -1.73"], "top_of_the_path": ["Cr -0.75 0.23 -0.12", "C -1.41 2.17 0.96", "C -1.26 3.55 0.56", "C 1.25 -2.23 -0.79", "C 2.47 -2.84 -0.46", "C 2.60 0.03 0.35", "C 3.71 -0.70 -0.06", "C 1.40 2.14 0.61", "C 2.58 1.43 0.33", "C 0.00 4.23 0.48", "C 1.26 3.52 0.45", "C -3.72 -0.71 0.18", "C -3.67 -2.11 -0.06", "C -2.43 -2.81 -0.25", "C -2.63 0.03 0.74", "C -3.73 2.15 0.18", "C -2.61 1.46 0.69", "C -1.22 -2.15 -0.62", "C 0.02 -2.86 -0.62", "H -1.32 -1.30 -1.32", "H -2.02 -0.49 1.49", "H -0.83 1.82 1.81", "H 0.64 1.54 1.09", "H 1.71 -0.48 0.69", "H 1.26 -1.20 -1.13"]}, "notes_on_the_results": {"doubts": ["Another proposed path gave no reliable top, and could be lower.", "The finer k-mesh moved r²SCAN+rVV10's barrier from 0.37 to 0.32 eV, so it probably depends on the cell's size too."]}, "run_times": ["relaxation with r²SCAN+rVV10 in our DFT code (2 atoms): 4 s on 8 vCPUs (AMD EPYC).", "starting structures, relaxed by the learned potential PET-MAD-S 1.6 (74 atoms): 132 s on 4 vCPUs (AMD EPYC).", "r²SCAN+rVV10 relaxations in our DFT code, with searches for lower electronic states, 18 runs (74 to 75 atoms): 151 to 377 s each on 16 vCPUs (AMD EPYC).", "a search for resting places and paths, by the learned potential PET-MAD-S 1.6 (75 atoms): 1,192 s on 8 vCPUs (Intel Xeon).", "r²SCAN+rVV10 climbing elastic band in our DFT code, with a search for lower electronic states at its top, 5 runs (75 atoms): 352 to 815 s each on 16 vCPUs (AMD EPYC).", "single points in our DFT code, with searches for lower electronic states, by r²SCAN+rVV10, rev-vdW-DF2, RPBE, 4 runs (1 to 75 atoms): 37 to 436 s each on 16 vCPUs (AMD EPYC).", "HSE06+rVV10 single point in our DFT code, started from r²SCAN+rVV10's, with searches for lower electronic states, 3 runs (74 to 75 atoms): 25 to 47 s each on one H200.", "single points in our DFT code, with searches for lower electronic states, by r²SCAN+rVV10 (74 atoms): 102 s on 16 vCPUs (AMD EPYC).", "HSE06+rVV10 single point in our DFT code, started from r²SCAN+rVV10's, with searches for lower electronic states (1 atoms): 13 s on one H100.", "r²SCAN+rVV10 relaxation of the solid metal in our DFT code (2 atoms): 12 s on 8 vCPUs (AMD EPYC)."]}